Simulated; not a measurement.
{"formula": "SrSm2Al2O7", "space_group": "I4/mmm", "property": "Seebeck coefficient against doping and temperature", "of": {"carriers": "holes"}, "method": {"name": "Boltzmann equation at a constant relaxation time, on r²SCAN's bands with spin–orbit coupling", "program": "VASP 6.6.1 and BoltzTraP2 26.3.1", "known_error": "In our only tests with gaps over 1 eV in r²SCAN, on three oxides and TiCoSb, whose gaps reach 2.2 eV, it fell short of all 14 measured coefficients, typically by a third."}, "notes": ["The bands are VASP's, with its own PAW files, since our DFT code can't give spin–orbit coupling with the PAW files that we made to hold 4f in the core. So their gap without the coupling can differ from the ground state's.", "BoltzTraP2 interpolated the bands from 107 k-points that symmetry leaves distinct, and misses further points near the edges by about 2 meV.", "Each mass is that of one parabolic band with as many holes and the same conductivity or Seebeck coefficient.", "While one sign of carrier conducts, the coefficient depends on how the relaxation time changes with energy, and not on its length. The second set of values has scattering in proportion to the density of states, which in doped crystals missed measurements by more, nearly always falling short, and sometimes had the wrong sign.", "Doping only moves the Fermi level in the static crystal's bands, which is crude at 10²¹ per cm³. Phonon drag and polarons are left out, and whether the crystal can be so doped or so heated isn't calculated.", "The remaining notes are on the crystal's structure and ground state.", "Sm is calculated as trivalent, with its 4f electrons held in the core, so their moment and levels are left out. Its PAW file is pslibrary's, regenerated with an added f projector that was set by agreement with VASP.", "Sm's empty 4f level may really lie below the conduction band, and narrow the gap.", "The gap in r²SCAN is usually too narrow, unless a real 4f level lies inside it."], "caution": "Some of these results are doubtful; see the notes after them.", "values": {"net_doping_per_cm3": [1e+18, 1e+19, 1e+20, 1e+21], "seebeck_coefficient_microvolt_per_K": {"300 K": [624, 426, 232, 84], "600 K": [736, 538, 342, 171], "900 K": [819, 621, 424, 239]}, "seebeck_coefficient_with_scattering_by_density_of_states_microvolt_per_K": {"300 K": [580, 383, 191, 21], "600 K": [666, 467, 271, 86], "900 K": [732, 533, 336, 146]}, "seebeck_coefficient_by_axis_microvolt_per_K": {"a": {"300 K": [620, 422, 228, 72], "600 K": [725, 527, 331, 159], "900 K": [809, 611, 414, 231]}, "c": {"300 K": [923, 724, 514, 206], "600 K": [878, 679, 478, 260], "900 K": [890, 691, 492, 290]}}, "conductivity_over_relaxation_time_1e18_per_ohm_m_s": {"300 K": [0.019, 0.19, 1.9, 15], "600 K": [0.013, 0.13, 1.3, 11], "900 K": [0.009, 0.089, 0.88, 7.9]}, "conductivity_over_relaxation_time_by_axis_1e18_per_ohm_m_s": {"a": {"300 K": [0.028, 0.28, 2.8, 20], "600 K": [0.018, 0.18, 1.8, 14], "900 K": [0.012, 0.12, 1.2, 10]}, "c": {"300 K": [0.00071, 0.0072, 0.089, 4.0], "600 K": [0.0029, 0.029, 0.3, 3.7], "900 K": [0.0032, 0.032, 0.32, 3.3]}}, "fermi_level_below_the_valence_band_top_eV": {"300 K": [-0.13, -0.07, 0.0, 0.1], "600 K": [-0.32, -0.2, -0.08, 0.06], "900 K": [-0.56, -0.38, -0.2, -0.01]}, "conductivity_mass_in_electron_masses": {"300 K": [1.5, 1.5, 1.5, 1.9], "600 K": [2.1, 2.1, 2.2, 2.7], "900 K": [3.1, 3.1, 3.2, 3.6]}, "seebeck_mass_in_electron_masses": {"300 K": [2.8, 2.8, 2.7, 2.9], "600 K": [3.3, 3.3, 3.3, 3.7], "900 K": [4.1, 4.1, 4.2, 4.5]}, "highest_power_factor_over_relaxation_time_1e10_W_per_m_K2_s": {"300 K": 12, "600 K": 31, "900 K": 45}, "doping_at_that_power_factor_per_cm3": {"300 K": 3e+20, "600 K": 1e+21, "900 K": 1e+21}, "seebeck_coefficient_at_that_power_factor_microvolt_per_K": {"300 K": 152, "600 K": 171, "900 K": 239}, "gap_of_these_bands_eV": 4.06}, "structure": {"cell": {"a": 3.71, "c": 19.926}, "sites": [["Sr", "2a", 0, 0, 0], ["Sm", "4e", 0, 0, 0.1811], ["Al", "4e", 0, 0, 0.4065], ["O", "2b", 0, 0, 0.5], ["O", "4e", 0, 0, 0.2973], ["O", "8g", 0, 0.5, 0.103]], "relaxed_in": "r²SCAN", "starting_structure": "a calculated one from the Open Quantum Materials Database"}, "ground_state": {"method": "r²SCAN", "program": "our DFT code", "energy_above_hull_meV_per_atom": 0, "magnetic_order_without_4f_moments": "none"}, "notes_on_the_results": {"notes": ["The bands have a gap of 4.06 eV, against a gap of 4.07 eV without spin–orbit coupling. The 4f electrons of Sm are held in the core. That leaves out their moments, which would scatter the carriers, and their levels, which may lie in the gap and trap them.", "Within 0.3 eV of their top, the valence bands have maxima at the zone-boundary point k = (0.5, 0.5, 0) (one valley), at the zone-boundary point k = (0.5, 0.5, 0.5) (one valley, 0.02 eV lower), at the zone-boundary point k = (0.5, 0.5, 0) (2 valleys, 0.11 eV lower) and at a point near k = (0.32, 0.06, 0.99) (4 valleys, 0.21 eV lower). Here k is in the reciprocal axes of the conventional cell. Valleys with a barrier of under 15 meV between them count as one.", "The values without an axis are for grains of all orientations side by side. It can conduct under 5% as well along c as it does at best, so the coefficient there is of little use.", "The highest power factor is sought among the dopings of 10¹⁷ to 10²¹ per cm³ that give the coefficient the carriers' own sign, and leave the Fermi level within 0.5 eV of the gap. At 600 and 900 K it is still rising at one of those limits."]}, "run_times": {"this_property": ["VASP, r²SCAN single point, 2 runs (12 atoms): 66 s (49 k-points, light settings) and 88 s (128 k-points) on 4 vCPUs (AMD EPYC).", "VASP, r²SCAN single point with band energies (12 atoms, 72 k-points, bands at 72 k-points): 3.0 min on 4 vCPUs (AMD EPYC).", "VASP, r²SCAN+SOC single point with band energies, 3 runs (12 atoms, 72 k-points): from 5.1 min (bands at 17 k-points) to 11 min (bands at 90 k-points) on 16 vCPUs, summing to 22 min.", "BoltzTraP2, band interpolation and Boltzmann transport (12 atoms, 11 bands, 107 irreducible k-points): 4 s on 4 vCPUs (AMD EPYC).", "BoltzTraP2, band interpolation and search for valleys (12 atoms, 11 bands, 107 irreducible k-points): 2 s on 4 vCPUs (AMD EPYC).", "Together these used 6.2 vCPU-hours."]}}